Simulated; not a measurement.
{"formula": "Rb2KZn2F7", "space_group": "I4/mmm", "property": "electric field gradients and quadrupole couplings", "method": {"name": "r²SCAN", "program": "dft", "known_error": "In our tests on 74 crystals, 83 quadrupole couplings of various elements lay typically 10% from the measured ones, and within 25% four times in five, though small ones can be far off."}, "notes": ["The gradients are for atoms at rest. Vzz is the tensor's principal value of largest size. A coupling is the size of eQVzz/h, for the isotope's tabulated quadrupole moment Q (Stone, IAEA, INDC(NDS)-0833, 2021). A site's number counts its element's sites in the structure's order.", "The remaining notes are on the crystal's structure and ground state.", "The gap of a halide in r²SCAN is typically 25 to 35% too narrow, by our tests."], "values": {"sites": {"Rb": {"Vzz_1e21_V_per_m2": -0.199, "asymmetry": 0.0, "isotope": "87Rb", "quadrupole_coupling_size_MHz": 0.643, "highest_NQR_line_MHz": 0.322}, "K": {"Vzz_1e21_V_per_m2": 0.129, "asymmetry": 0.0, "isotope": "39K", "quadrupole_coupling_size_MHz": 0.188, "highest_NQR_line_MHz": 0.094}, "Zn": {"Vzz_1e21_V_per_m2": -1.69, "asymmetry": 0.0, "Vzz_axis": "along c (towards a neighbouring F)", "isotope": "67Zn", "quadrupole_coupling_size_MHz": 4.99, "highest_NQR_line_MHz": 1.5}, "F1": {"Vzz_1e21_V_per_m2": 9.73, "asymmetry": 0.0}, "F2": {"Vzz_1e21_V_per_m2": 5.61, "asymmetry": 0.0}, "F3": {"Vzz_1e21_V_per_m2": 9.12, "asymmetry": 0.03}}}, "structure": {"cell": {"a": 4.093, "c": 21.748}, "sites": [["Rb", "4e", 0, 0, 0.184], ["K", "2a", 0, 0, 0], ["Zn", "4e", 0, 0, 0.4072], ["F", "2b", 0, 0, 0.5], ["F", "4e", 0, 0, 0.3146], ["F", "8g", 0, 0.5, 0.091]], "relaxed_in": "r²SCAN", "starting_structure": "a calculated one, made by putting other elements into a structure from the Materials Project or the Crystallography Open Database and relaxing it with the learned potential PET-OMat"}, "ground_state": {"method": "r²SCAN", "program": "dft", "energy_above_hull_meV_per_atom": 0, "magnetic_order": "none"}, "run_times": {"this_property": ["r²SCAN single point with electric field gradients (12 atoms, 243 k-points): 9 s on 4 vCPUs (Intel Xeon)."]}}